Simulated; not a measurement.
{"formula": "MnF5", "space_group": "Pbcm", "property": "band gap", "method": {"name": "HSE06, without phonons or spin–orbit coupling", "program": "dft", "known_error": "In our tests on 44 magnetic insulators of 3d metals, HSE06 missed the measured gap, mostly an edge of absorption, by 0.7 eV on average, and was usually too wide."}, "notes": ["The least direct gap is taken within one spin.", "HSE06 can hold up moments and open a false gap in a compound that is really a metal, as many with one d electron or a mixed valence are.", "Coordinates of k are in the reciprocal axes of the conventional cell.", "The remaining notes are on the crystal's structure and ground state.", "r²SCAN+U+rVV10 can choose the wrong magnetic order, or give one to a crystal that really has none."], "structure": {"cell": {"a": 7.435, "b": 7.384, "c": 5.464}, "sites": [["Mn", "4d", 0.2407, 0.0893, 0.25], ["F", "4c", 0.1488, 0.25, 0], ["F", "4d", 0.0202, 0.0236, 0.25], ["F", "4d", 0.4191, 0.2348, 0.25], ["F", "8e", 0.3137, 0.5529, 0.5268]], "relaxed_in": "r²SCAN+U+rVV10 (U = 1.7 eV on Mn)", "starting_structure": "a guess, made by putting other elements into another crystal's structure, and relaxing or resizing it with learned potentials"}, "values": {"band_gap_eV": 2.22, "gap_type": "indirect", "valence_top_at": "Γ", "conduction_bottom_at": "zone-boundary point k = (0.5, 0, 0)", "least_direct_gap_eV": 2.28, "least_direct_gap_at": "Γ", "sizes_of_the_largest_moments_within_atomic_spheres_μB": {"Mn": 1.81}}, "ground_state": {"method": "r²SCAN+U+rVV10", "program": "dft", "energy_above_hull_meV_per_atom": 58, "band_gap_eV": 0.51, "magnetic_order": "ferromagnetic"}, "notes_on_the_results": {"notes": ["Both edges belong to the majority spin."]}, "run_times": {"this_property": ["HSE06 single point with band energies (24 atoms, 36 k-points, bands at 7 k-points, spin-polarised): 55 s on 16 vCPUs (AMD EPYC)."]}}